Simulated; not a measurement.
{"formula": "YSc3Pt2", "space_group": "Pmc2_1", "property": "relaxed structure and formation energy", "method": {"name": "r²SCAN", "program": "dft", "known_error": "On alloys and other crystals with few anions or none in our tests, it missed measured formation enthalpies by 0.05 eV per atom and volumes by 1.5% on average. Its competing phases and elements may have used any of our builds. Put on one zero, their energies agreed within 0.13 meV per atom in nine of ten, but about one magnetic run in fifty ended in another state."}, "notes": ["A learned potential took the relaxation's first steps, and DFT finished it. No distortion of lower symmetry was looked for, except any that an order of spins or orbitals brings, so the crystal may be unstable against one.", "The values with spin–orbit coupling rest on a further run, with no atom moved. All the others leave it out.", "The hull is built from a list of measured and predicted phases of these elements, in the same method. Most of those were relaxed by a learned potential and then loosely by DFT, which in a few left the potential's cell as it was.", "In our tests the cohesive energies of 22 transition metals missed by 0.4 eV per atom on average, and a compound carries its elements' errors in proportion.", "The states at the Fermi level are averaged over about 0.1 eV.", "A label such as Sc1 counts that element's sites, in the structure's order.", "The formation energy is relative to hcp Y (ferromagnetic in r²SCAN, unlike the real metal; the moments lower that metal by about 40 meV per Y atom), hcp Sc (ferromagnetic in r²SCAN, unlike the real metal; the moments lower that metal by about 40 meV per Sc atom) and fcc Pt.", "Our list of phases has no other structure of this formula, so none was compared."], "structure": {"cell": {"a": 4.534, "b": 8.357, "c": 6.792}, "sites": [["Y", "2a", 0, 0.0754, 0], ["Sc", "2a", 0, 0.3343, 0.3675], ["Sc", "2b", 0.5, 0.1846, 0.6548], ["Sc", "2b", 0.5, 0.4233, 0.0266], ["Pt", "2a", 0, 0.3514, 0.7627], ["Pt", "2b", 0.5, 0.157, 0.2639]], "relaxed_in": "r²SCAN", "before_relaxation": {"source": "a calculated one from the Alexandria database", "space_group": "Pmc2_1", "cell": {"a": 4.543, "b": 8.375, "c": 6.818}, "sites": [["Y", "2a", 0, 0.0742, 0], ["Sc", "2a", 0, 0.3329, 0.3688], ["Sc", "2b", 0.5, 0.1853, 0.6574], ["Sc", "2b", 0.5, 0.4239, 0.0292], ["Pt", "2a", 0, 0.353, 0.7643], ["Pt", "2b", 0.5, 0.1556, 0.2648]]}}, "values": {"formation_energy_eV_per_atom": -1.043, "energy_above_hull_meV_per_atom": 9, "cohesive_energy_eV_per_atom": 5.64, "band_gap_eV": 0.0, "states_at_fermi_level_per_eV_per_atom": 0.92, "unenhanced_sommerfeld_coefficient_mJ_per_K2_per_mol_of_atoms": 2.18, "density_g_per_cm3": 7.92, "volume_Å3_per_atom": 21.45, "magnetic_order": "none", "formation_energy_with_spin_orbit_eV_per_atom": -1.043, "band_gap_with_spin_orbit_eV": 0.0, "states_at_fermi_level_with_spin_orbit_per_eV_per_atom": 0.93, "dimensions_of_bonding": 3, "is_polar": true, "nearest_neighbours_Å": {"Sc–Pt": 2.67, "Y–Pt": 2.81}, "neighbours": {"Y": "5 Pt (1 at 2.81, 2 at 2.97 and 2 at 3.39 Å), 8 Sc at 3.30 to 3.69 Å and 2 Y at 3.62 Å", "Sc1": "4 Pt (1 at 2.69, 1 at 2.72 and 2 at 2.80 Å), 6 Sc (2 at 3.23, 2 at 3.24 and 2 at 3.32 Å) and 2 Y at 3.30 and 3.54 Å", "Sc2": "4 Pt (1 at 2.67, 2 at 2.76 and 1 at 2.95 Å), 4 Sc (1 at 3.22, 2 at 3.24 and 1 at 3.39 Å) and 4 Y (2 at 3.31 and 2 at 3.39 Å)", "Sc3": "5 Pt (1 at 2.75, 2 at 2.95 and 2 at 3.35 Å), 8 Sc at 3.22 to 3.63 Å and 2 Y at 3.69 Å", "Pt1": "8 Sc (6 at 2.69 to 2.95 and 2 at 3.35 Å) and 1 Y at 2.81 Å", "Pt2": "5 Sc at 2.67 to 2.95 Å and 4 Y (2 at 2.97 and 2 at 3.39 Å)"}, "lowest_mixture_of_other_formulas": [{"formula": "Sc2Pt", "space_group": "Pnma", "share_of_atoms": 0.5, "formation_energy_eV_per_atom": -1.047, "structure_is_from": "the Materials Project"}, {"formula": "YScPt", "space_group": "Pnma", "share_of_atoms": 0.5, "formation_energy_eV_per_atom": -1.057, "structure_is_from": "our own calculations"}], "energy_above_that_mixture_meV_per_atom": 9}, "notes_on_the_results": {"notes": ["The relaxed crystal is itself among the listed phases, one from Alexandria.", "No lower state came from starting with parallel or opposed spins."]}, "run_times": {"relaxation_and_ground_state": ["The learned potential PET-MAD, first guess at the structure, which DFT may not use (12 atoms): 17 s on 4 vCPUs (AMD EPYC).", "r²SCAN single point, 14 runs (12 atoms): from 20 s (144 k-points, light settings) to 50 s (144 k-points, spin-polarised, light settings) on 4 vCPUs (AMD EPYC), summing to 10 min.", "r²SCAN single point, 8 runs (12 atoms): from 15 s (360 k-points) to 20 s (144 k-points, spin-polarised, light settings) on 16 vCPUs (AMD EPYC), summing to 2.4 min.", "r²SCAN relaxation (12 atoms, 144 k-points, 5 steps): 19 s on 16 vCPUs (AMD EPYC).", "r²SCAN single point with band energies (12 atoms, 200 k-points, bands at 170 k-points): 25 s on 16 vCPUs (AMD EPYC).", "r²SCAN single point with density of states (12 atoms, 108 k-points, 864-point k-mesh for the density of states): 20 s on 16 vCPUs (AMD EPYC).", "r²SCAN+SOC single point with density of states (12 atoms, 108 k-points, 864-point k-mesh for the density of states): 59 s on 16 vCPUs (AMD EPYC).", "Together these used 1.9 vCPU-hours."]}}